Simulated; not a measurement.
{"formula": "Ca3FeRhO6", "space_group": "R-3c", "property": "band gap", "method": {"name": "HSE06, without phonons or spin–orbit coupling", "program": "dft", "known_error": "In our tests on 44 magnetic insulators of 3d metals, HSE06 missed the measured gap, mostly an edge of absorption, by 0.7 eV on average, and was usually too wide."}, "notes": ["Whether the gap is direct is judged in the zone of the magnetic cell, which is twice as large as the crystal's primitive cell and folds its bands.", "Excitations within a partly filled d shell can absorb light far below this gap.", "The remaining notes are on the crystal's structure and ground state.", "r²SCAN+U can choose the wrong magnetic order, or give one to a crystal that really has none."], "structure": {"cell": {"a": 9.145, "c": 10.782}, "sites": [["Ca", "18e", 0.3691, 0, 0.25], ["Fe", "6a", 0, 0, 0.25], ["Rh", "6b", 0, 0, 0], ["O", "36f", 0.0204, 0.1785, 0.3792]], "relaxed_in": "r²SCAN+U (U = 2.5 eV on Fe)", "starting_structure": "a measured one from the Crystallography Open Database"}, "values": {"band_gap_eV": 2.84, "gap_type": "direct", "least_direct_gap_eV": 2.84, "sizes_of_the_largest_moments_within_atomic_spheres_μB": {"Fe": 4.0, "O": 0.12}}, "ground_state": {"method": "r²SCAN+U", "program": "dft", "energy_above_hull_meV_per_atom": 10, "band_gap_eV": 1.68, "magnetic_order": "antiferromagnetic"}, "run_times": {"this_property": ["HSE06 single point with band energies (44 atoms, 16 k-points, bands at 2 k-points, spin-polarised): 4.8 min on 32 vCPUs (AMD EPYC)."]}}